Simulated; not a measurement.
{"formula": "Na5AmNbP4", "space_group": "Cc", "property": "relaxed structure and formation energy", "method": {"name": "r²SCAN", "program": "dft", "known_error": "On compounds of Pa to Cm in our tests, with or without rVV10, it missed over 50 measured formation enthalpies by 0.07 to 0.08 eV per atom and 147 volumes by 2.2% on average."}, "notes": ["DFT took every step of the relaxation. No distortion of lower symmetry was looked for, except any that an order of spins or orbitals brings, so the crystal may be unstable against one.", "The values with spin–orbit coupling rest on a further run, with no atom moved and the spins started along c. All the others leave it out. With Pa to Cm we haven't tested the coupling's effect on the formation energy against measurement, and it can differ much between functionals and between programs.", "The hull is built from a list of measured and predicted phases of these elements, in the same method. Most of those were relaxed by a learned potential and then loosely by DFT, which in a few left the potential's cell as it was.", "In our tests the cohesive energies of 22 transition metals missed by 0.4 eV per atom on average, and a compound carries its elements' errors in proportion.", "In our tests the cohesive energies of Th to Cm missed by up to 1 eV per atom.", "The density takes Am's mass number as 243.", "A label such as Na1 counts that element's sites, in the structure's order.", "Our list of phases has no other structure of this formula, so none was compared.", "Nearly all the compounds of Am from which the hull is built are copies of like elements' compounds, so a missing competing phase is likelier than usual.", "A partly filled 5f shell has several states in r²SCAN, and a calculation can end in one that is up to 0.1 eV per atom above the lowest, with another gap and another ranking of the magnetic orders. In our tests against measurement, r²SCAN bound trivalent americium too weakly, by about 0.8 eV for each Am atom, and tetravalent by 0.4. So it can make americium divalent where it really isn't.", "The moments on americium are the spins alone, without the orbital moment. In trivalent americium, the usual kind, the orbital moment cancels the spin, so americium may really have no moment.", "Americium has no stable isotope, so this crystal is radioactive.", "With spin–orbit coupling a gap in r²SCAN is usually too narrow, so it needn't be nearer the real one than the gap without.", "r²SCAN can choose the wrong magnetic order, or give one to a crystal that really has none."], "caution": "Some of these results are doubtful; see the notes after them.", "structure": {"cell": {"a": 9.231, "b": 16.073, "c": 7.222, "beta": 91.62}, "sites": [["Na", "4a", 0, 0.0339, 0], ["Na", "4a", 0.0106, 0.361, 0.3354], ["Na", "4a", 0.2266, 0.4307, 0.803], ["Na", "4a", 0.2893, 0.0699, 0.3503], ["Na", "4a", 0.3013, 0.2658, 0.5001], ["Am", "4a", 0.2088, 0.2359, 0.0094], ["Nb", "4a", 0.0064, 0.1651, 0.6097], ["P", "4a", 0.0013, 0.3065, 0.723], ["P", "4a", 0.0108, 0.1717, 0.2781], ["P", "4a", 0.2173, 0.0985, 0.7364], ["P", "4a", 0.287, 0.402, 0.1973]], "relaxed_in": "r²SCAN", "before_relaxation": {"source": "a guess, made by putting other elements into another crystal's structure, with its cell estimated from like compounds, by learned potentials and a fit to DFT's volumes", "space_group": "Cc", "cell": {"a": 9.304, "b": 16.122, "c": 7.314, "beta": 90.69}, "sites": [["Na", "4a", 0, 0.0347, 0], ["Na", "4a", 0.0127, 0.3621, 0.3374], ["Na", "4a", 0.2301, 0.4304, 0.8066], ["Na", "4a", 0.2887, 0.0707, 0.3485], ["Na", "4a", 0.3042, 0.2669, 0.4984], ["Am", "4a", 0.2104, 0.2363, 0.0061], ["Nb", "4a", 0.0094, 0.1652, 0.6106], ["P", "4a", 0.003, 0.3064, 0.7217], ["P", "4a", 0.0109, 0.1722, 0.2824], ["P", "4a", 0.2178, 0.0981, 0.7323], ["P", "4a", 0.291, 0.4019, 0.1987]]}}, "values": {"formation_energy_eV_per_atom": -0.749, "energy_above_hull_meV_per_atom": 22, "cohesive_energy_eV_per_atom": 3.26, "band_gap_eV": 0.12, "gap_is_direct": false, "least_direct_gap_eV": 0.25, "density_g_per_cm3": 3.56, "volume_Å3_per_atom": 24.34, "magnetic_order": "ferromagnetic", "kind_of_order_is_decided_in_this_method": false, "net_moment_μB_per_formula_unit": 7.0, "formation_energy_with_spin_orbit_eV_per_atom": -0.746, "band_gap_with_spin_orbit_eV": 0.0, "dimensions_of_bonding": 3, "is_polar": true, "nearest_neighbours_Å": {"Nb–P": 2.38, "Na–P": 2.84, "Am–P": 2.89}, "neighbours": {"Na1": "5 P at 2.99 to 3.36 Å, 1 Nb at 3.29 Å and 3 Na (1 at 3.31, 1 at 3.35 and 1 at 3.43 Å) [1 more P at 3.67 Å]", "Na2": "4 P at 2.84 to 3.07 Å, 1 Na at 3.28 Å and 2 Am at 3.46 and 3.63 Å [NaP₄, with angles of 80 to 136°]", "Na3": "4 P at 2.86 to 3.11 Å, 3 Na (1 at 3.31, 1 at 3.43 and 1 at 3.52 Å) and 1 Am at 3.47 Å", "Na4": "4 P at 2.90 to 3.08 Å, 3 Na (1 at 3.33, 1 at 3.35 and 1 at 3.67 Å), 1 Nb at 3.60 Å and 1 Am at 3.69 Å", "Na5": "6 P at 2.93 to 3.44 Å, 2 Na at 3.28 and 3.33 Å and 1 Nb at 3.28 Å [NaP₆ octahedron, uneven bonds, angles 70 to 105°]", "Am": "6 P (5 at 2.89 to 3.15 and 1 at 3.61 Å), 2 Nb at 3.24 and 3.58 Å and 8 Na at 3.46 to 3.83 Å [AmP₆ octahedron, uneven bonds, angles 70 to 102°]", "Nb": "4 P at 2.38 to 2.42 Å and 1 Am at 3.24 Å [NbP₄ tetrahedron]", "P1": "1 Nb at 2.42 Å, 5 Na at 2.93 to 3.31 Å and 2 Am at 3.00 and 3.15 Å", "P2": "1 Nb at 2.40 Å, 2 Am at 2.89 and 3.61 Å and 6 Na at 2.93 to 3.44 Å", "P3 and P4": "1 Nb at 2.38 to 2.39 Å, 6 Na at 2.84 to 3.36 Å and 1 Am at 2.96 to 3.07 Å"}, "lowest_mixture_of_other_formulas": [{"formula": "Na7NbP4", "space_group": "Pmn2_1", "share_of_atoms": 0.779, "formation_energy_eV_per_atom": -0.623, "structure_is_by_analogy": true}, {"formula": "Am4P3", "space_group": "I-43d", "share_of_atoms": 0.091, "formation_energy_eV_per_atom": -1.355, "structure_is_by_analogy": true}, {"formula": "AmP", "space_group": "Fm-3m", "share_of_atoms": 0.078, "formation_energy_eV_per_atom": -1.345}, {"formula": "NbP", "space_group": "I4_1md", "share_of_atoms": 0.052, "formation_energy_eV_per_atom": -1.107, "structure_is_from": "the Materials Project"}], "energy_above_that_mixture_meV_per_atom": 22}, "notes_on_the_results": {"notes": ["Through its 4 to 6 P, each Na shares faces with 0 to 2 Na, 0 to 2 Am and 0 to 1 Nb, edges with 1 to 7 Na, 0 to 2 Am and 1 to 2 Nb, and corners with 11 to 16 Na (Na–P–Na 86 to 150°), 0 to 4 Am and 1 to 2 Nb. Through its 6 P, Am shares faces with 4 Na and 1 Nb, edges with 5 Na and 1 Nb, and corners with 12 Na, 4 Am (Am–P–Am 132 to 141°) and 1 Nb. Through its 4 P, Nb shares faces with 1 Na and 1 Am, edges with 6 Na and 1 Am, and corners with 8 Na and 1 Am.", "The formation energy is relative to bcc Na, distorted double hcp Am (antiferromagnetic in r²SCAN, unlike the real metal), bcc Nb and black P (measured enthalpies usually start from red P or else from white P, which lies higher).", "The relaxed crystal is itself among the listed phases, one built by analogy with a form of Na₅SrNbP₄.", "The magnetic order is undecided, since the lowest states are too close to rank with confidence.", "The gap depends on the order: in r²SCAN and on the same k-points, another state, with opposed spins and no net moment, has a gap that is 0.07 eV wider.", "The band gap is indirect, from a point near k = (0.09, 0, 0.47) to Γ. Both edges of the gap belong to the majority spin. The least direct gap within one spin lies at Γ. Here k is in the reciprocal axes of the conventional cell.", "With spin–orbit coupling it has no gap, as the valence and conduction bands, of both spins together, overlap by at least 0.02 eV.", "In r²SCAN, a gap as narrow as this crystal's is often half the real one, or less."]}, "run_times": {"relaxation_and_ground_state": ["r²SCAN single point, 18 runs (spin-polarised): from 26 s (22 atoms, 24 k-points, light settings) to 5.8 min (44 atoms, 40 k-points) on 16 vCPUs, summing to 32 min.", "r²SCAN relaxation (22 atoms, 32 k-points, spin-polarised, 5 steps): 77 s on 16 vCPUs (AMD EPYC).", "r²SCAN single point with band energies, 4 runs (22 atoms, spin-polarised): from 1.9 min (24 k-points, bands at 16 k-points) to 4.1 min (80 k-points, bands at 93 k-points) on 16 vCPUs (Intel Xeon), summing to 12 min.", "r²SCAN+SOC single point with band energies (22 atoms, 24 k-points, bands at 16 k-points): 5.9 min on 16 vCPUs (Intel Xeon).", "Together these used 14 vCPU-hours."]}}